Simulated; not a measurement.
{"formula": "ZnSc2O4", "space_group": "Fd-3m", "property": "quasiparticle band gap", "method": {"name": "G₀W₀ from r²SCAN, without phonons or spin–orbit coupling, but for the values that name the coupling", "program": "dft", "known_error": "In our tests on 25 oxides such as SnO₂, CaO and LaAlO₃, G₀W₀ from r²SCAN missed 12 measured band gaps by 0.4 eV on average, either way, and lay 0.3 above 13 edges of absorption."}, "notes": ["For the gap with spin–orbit coupling, each band edge is moved as the coupling moves it in r²SCAN.", "Excitons absorb light below this gap: by some tens of meV in a covalent semiconductor, by up to several tenths of an eV in an oxide, and by 1 to 4 eV where molecular ions or separate groups, such as NO₂⁻ or VO₄³⁻, hold them.", "The DFT code gives the quasiparticle levels, and our own scripts extrapolate them in plane waves and k-points and interpolate them onto a denser mesh of k-points."], "values": {"band_gap_eV": 5.58, "gap_type": "direct", "valence_top_at": "Γ", "conduction_bottom_at": "Γ", "least_direct_gap_eV": 5.58, "numerical_error_eV": 0.09, "quasiparticle_weight_at_valence_top": 0.77, "quasiparticle_weight_at_conduction_bottom": 0.82, "gap_between_the_same_states_in_r²SCAN_eV": 3.66, "gap_between_the_same_states_with_bare_exchange_eV": 14.7, "band_gap_with_spin_orbit_eV": 5.57, "least_direct_gap_with_spin_orbit_eV": 5.57}, "structure": {"origin_choice": 2, "cell": {"a": 8.727}, "sites": [["Zn", "8a", 0.125, 0.125, 0.125], ["Sc", "16d", 0.5, 0.5, 0.5], ["O", "32e", 0.2587, 0.2587, 0.2587]], "relaxed_in": "r²SCAN", "starting_structure": "a calculated one from the Open Quantum Materials Database"}, "ground_state": {"method": "r²SCAN", "program": "dft", "energy_above_hull_meV_per_atom": 41, "band_gap_eV": 3.66, "magnetic_order": "none"}, "notes_on_the_results": {"notes": ["On 27 k-points, with the screening and the empty bands cut off at 100 eV, G₀W₀'s gap is an unconverged 5.25 eV. Extrapolating the mesh, from 16 and 27 points, changes that by −0.01 eV. Extrapolating the basis, by runs with harder PAW files and cutoffs of up to 260 eV on a coarser mesh, and by a remainder that is fitted to higher cutoffs in small cells, changes it by +0.34 eV. The numerical error is about ±0.09 eV, mostly from the basis.", "Spin–orbit coupling changes r²SCAN's gap by under 0.02 eV."]}, "run_times": {"this_property": ["G₀W₀@r²SCAN quasiparticle energies with their ground state, 6 runs (14 atoms): from 6 s (4 k-points, 435 bands, 100 eV screening cutoff) to 38 s (4 k-points, 1,648 bands, 260 eV screening cutoff) on 4 vCPUs (AMD EPYC), summing to 90 s.", "r²SCAN single point with band energies (14 atoms, 4×4×4 k-mesh, bands at 4 k-points): 5 s on 4 vCPUs (Intel Xeon 6975P-C).", "r²SCAN+SOC single point with band energies (14 atoms, 4×4×4 k-mesh, with a search for the band edges over many further k-points): 8 s on 16 vCPUs (AMD EPYC).", "Together these used 8.5 vCPU-minutes."]}}